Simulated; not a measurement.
{"formula": "CrV3Sb2(PO4)6", "space_group": "P1", "property": "Bader charges", "method": {"name": "r²SCAN+U (U = 1 eV on Cr and 1 eV on V), with Bader's analysis of the density", "program": "our DFT code", "known_error": "In our tests on over 100 crystals, our DFT code's and VASP's mean charges of an element differed by 0.01 e in the median, and by about 0.3 e at most, in perchlorates, where our DFT code's match a calculation with all the electrons."}, "notes": ["Sites are numbered by element in the order of the structure's list, and are given only where an element's atoms differ by 0.05 e or more.", "A Bader charge is not an oxidation state: in a salt it's usually smaller, and in an alloy it also counts how the atoms share the space.", "Our own script averages the atoms' charges, and gives any maximum of the density on a bond between two like atoms of a non-metal or metalloid to those atoms.", "The values leave out spin–orbit coupling.", "The remaining notes are on the crystal's structure and ground state.", "In our tests on oxides, the gap in r²SCAN with a U missed measured ones by 0.5 eV on average, and was about as often too wide as too narrow.", "r²SCAN+U can choose the wrong magnetic order, or give one to a crystal that really has none.", "With a U, an order of the d orbitals can distort a crystal far more than it really does."], "caution": "The crystal's structure or ground state is in some doubt; see the notes after the results.", "structure": {"cell": {"a": 8.549, "b": 8.563, "c": 8.835, "alpha": 61.43, "beta": 89.93, "gamma": 60.08}, "sites": [["Cr", "1a", 0, 0, 0], ["V", "1a", 0.2933, 0.4115, 0.8842], ["V", "1a", 0.5025, 0.9981, 0.4993], ["V", "1a", 0.7955, 0.4113, 0.3851], ["Sb", "1a", 0.1326, 0.7327, 0.4047], ["Sb", "1a", 0.6333, 0.7327, 0.9071], ["P", "1a", 0.1127, 0.4894, 0.2011], ["P", "1a", 0.188, 0.913, 0.7019], ["P", "1a", 0.3987, 0.9113, 0.1996], ["P", "1a", 0.6154, 0.1976, 0.7032], ["P", "1a", 0.6896, 0.199, 0.2015], ["P", "1a", 0.9002, 0.4839, 0.7054], ["O", "1a", 0.0388, 0.1194, 0.5292], ["O", "1a", 0.0689, 0.5017, 0.7101], ["O", "1a", 0.0948, 0.6874, 0.1962], ["O", "1a", 0.1404, 0.511, 0.0248], ["O", "1a", 0.1673, 0.9047, 0.8761], ["O", "1a", 0.2127, 0.7222, 0.7055], ["O", "1a", 0.2159, 0.9023, 0.1987], ["O", "1a", 0.2767, 0.2942, 0.3706], ["O", "1a", 0.3515, 0.1132, 0.0276], ["O", "1a", 0.3866, 0.8883, 0.6998], ["O", "1a", 0.4301, 0.3596, 0.7103], ["O", "1a", 0.4384, 0.8987, 0.3744], ["O", "1a", 0.5334, 0.3225, 0.0298], ["O", "1a", 0.5568, 0.714, 0.2065], ["O", "1a", 0.5853, 0.0294, 0.6996], ["O", "1a", 0.6477, 0.3157, 0.5282], ["O", "1a", 0.6676, 0.0591, 0.377], ["O", "1a", 0.7262, 0.3523, 0.2088], ["O", "1a", 0.73, 0.6827, 0.7055], ["O", "1a", 0.7813, 0.053, 0.875], ["O", "1a", 0.841, 0.5121, 0.5284], ["O", "1a", 0.881, 0.0222, 0.1969], ["O", "1a", 0.9223, 0.518, 0.209], ["O", "1a", 0.9282, 0.2896, 0.8758]], "relaxed_in": "r²SCAN+U (U = 1 eV on Cr and 1 eV on V)", "starting_structure": "a calculated one from the Materials Project"}, "values": {"mean_charges_e": {"Cr": 2.0, "V": 2.09, "Sb": 2.1, "P": 3.89, "O": -1.49}, "charges_of_unlike_sites_e": {"O1": -1.53, "O2": -1.5, "O3": -1.45, "O4": -1.51, "O5": -1.49, "O6": -1.51, "O7": -1.45, "O8": -1.52, "O9": -1.53, "O10": -1.46, "O11": -1.5, "O12": -1.49, "O13": -1.52, "O14": -1.51, "O15": -1.46, "O16": -1.51, "O17": -1.49, "O18": -1.51, "O19": -1.46, "O20": -1.49, "O21": -1.51, "O22": -1.45, "O23": -1.5, "O24": -1.49}, "mean_basin_volumes_Å3": {"Cr": 7.7, "V": 7.9, "Sb": 19.9, "P": 2.9, "O": 15.5}}, "ground_state": {"method": "r²SCAN+U", "program": "our DFT code", "energy_above_hull_meV_per_atom": 54, "magnetic_order": "ferrimagnetic", "kind_of_order_is_decided_in_this_method": false}, "notes_on_the_results": {"notes": ["The remaining notes are on the crystal's structure and ground state.", "The crystal's relaxation began in space group R3 with 36 atoms in the primitive cell, and didn't keep that symmetry.", "The magnetic order is undecided, since the lowest states are too close to rank with confidence."]}, "run_times": {"this_property": ["Our DFT code, r²SCAN+U single point with Bader charges (36 atoms, 144 k-points, spin-polarised): 5.3 min on 16 vCPUs (AMD EPYC)."]}}